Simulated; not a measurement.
{"subject": "BP with Ge on 6.25% of the B sites (2.7×10²¹ cm⁻³)", "series": ["Dopants on 6.25% of the B sites of BP (2.7×10²¹ cm⁻³)", "Ge on B in BP"], "host": {"name": "BP", "space_group": "F-43m", "conventional_vectors_ang": {"a": [4.536, 0.0, 0.0], "b": [0.0, 4.536, 0.0], "c": [0.0, 0.0, 4.536]}, "about": "Its lattice was relaxed beforehand in our DFT code, with r²SCAN.", "conduction_edge_at": "0.82 of the way from Γ to X", "valence_edge_at": "Γ"}, "cell": {"about": "One neutral dopant in a periodic cell with the undoped lattice, so the dopants form an ordered array, all of them substitutional, with no pairs, clusters or compensating defects. It doesn't show whether so much can be dissolved, or how much of it would be active in a real sample. In particular, one neutral dopant can't form a negative DX centre by taking another's electron.", "formula": "B15P16Ge", "nearest_dopants_apart_ang": 7.9, "vectors_ang": [[-4.536, 4.536, 4.536], [4.536, -4.536, 4.536], [4.536, 4.536, -4.536]]}, "structure": {"method": "r²SCAN in VASP 6.6.1 (our patched build), on a k-mesh of 4×4×4, shifted off Γ, with our own optimiser. PBEsol first relaxed 6 starts with no symmetry in a cell of 64 atoms: the dopant on its site, with its neighbours moved out or in, with a bond broken in either of two ways, and shaken. r²SCAN then relaxed the lowest few there, each with the symmetry that it nearly had, and the best once more with no symmetry and a bond stretched. The lowest, and up to three others that might be lower at this concentration, were then relaxed in this cell. A form with less symmetry is taken only if it's lower by about 0.03 eV. In r²SCAN, a dopant whose valence differs from the replaced atom's began with a moment, and unless one is given lost it, or was lower without it. A hybrid's own relaxation, which wasn't run, might trap a carrier that this leaves free.", "site": "B site, beside 4 P", "point_group": "-43m", "keeps_the_site's_symmetry": true, "dopant's_move_ang": 0.0, "bonds_ang": ["P 2.214", "P 2.214", "P 2.214", "P 2.214"], "the_replaced_atom's_bonds_ang": ["P 1.964", "P 1.964", "P 1.964", "P 1.964"], "atoms_near_the_dopant_ang": ["Ge 0.000 0.000 0.000", "P 1.278 -1.278 -1.278", "P -1.278 1.278 -1.278", "P -1.278 -1.278 1.278", "P 1.278 1.278 1.278", "B 0.001 -2.304 2.304", "B 0.001 2.304 -2.304", "B -2.304 0.001 2.304", "B 2.304 2.304 -0.001", "B 2.304 -0.001 2.304", "B -2.304 2.304 0.001", "B -0.001 2.304 2.304", "B -0.001 -2.304 -2.304", "B 2.304 0.001 -2.304", "B 2.304 -2.304 0.001", "B -2.304 -0.001 -2.304", "B -2.304 -2.304 -0.001", "P -1.116 1.116 3.405", "P -1.116 -1.116 -3.405", "P -1.116 -3.405 -1.116", "P -1.116 3.405 1.116", "P 1.115 -3.405 1.116", "P -3.405 -1.116 -1.116", "P 1.115 1.116 -3.405", "P 3.405 1.116 -1.116", "P 3.405 -1.116 1.116", "P 1.116 -1.116 3.405", "P -3.405 1.116 1.116", "P 1.116 3.405 -1.116"]}, "lattice_strain": {"method": "r²SCAN in VASP 6.6.1 (our patched build): the doped cell's stress, less the undoped cell's and corrected for the plane waves' cutoff and the forces left on its atoms, over the host's stiffness. This is the strain that would free the cell, to first order, averaged over the dopant's orientations. It includes the free carriers' own effect. The bands below are at the undoped lattice, and the gap's further change is the undoped host's under this strain, in r²SCAN.", "known_error": "Against measured lattices, for 17 dopants in Si, Ge, diamond, GaAs, GaSb and two oxides, the median error in the strain over the dopants' density was 0.25 Å³, or 9%, with every sign right, which passed our check. In those oxides, Nb's in SrTiO₃ was 1% too large, and Sn's in In₂O₃ 37% too small. It has no layered host.", "mean_linear_strain_percent": 1.218, "linear_strain_over_the_dopants'_density_ang3": 4.55, "gap's_further_change_eV": 0.05}, "bands": {"method": "Each method is a self-consistent run in VASP 6.6.1 (our patched build) on the structure above, with a Gaussian smearing of 0.08 eV and no spin–orbit coupling. Our own script unfolds its orbitals by projecting them on the host's Bloch states. A doped cell's band edge is where most of the weight of the host's edge state has gone, so the dopant's own states may lie in the gap beyond it. Where the dopant splits degenerate states, an edge or valley is the mean of those that fold onto one k-point of the cell. Changes are from the same cell with no dopant, and an edge's own shift is against the mean potential at the cores of the host's atoms beyond the dopant's neighbours. A share on an atom is that of the weight within all the atoms' spheres. Carriers count as free where over half of their orbital (or 35%, if that gives a whole number of them) lies on the host's few states nearest the edge, or nearly all on its nearest dozen, and the edge itself holds some. Two filled orbitals that share one such state evenly count as one. The plane waves reach 430 eV, with the PAW files B_GW, Ge_d_GW and P_GW. The undoped host's Fermi surface for that many carriers comes from fine k-meshes of its primitive cell, in the same method, at 0 K, and gives the rigid bands' values. The unfolded band's shift and slope at 4 pairs of k-points then give the values with the dopant, and those with the same carriers in a uniform background in its place. Those points lie away from the array's Bragg planes, on HSE06's surface for the nearest of 0.5, 1, 2 or 3 carriers in the cell. An ordered array also slows an orbital just by mixing in the host's states that it folds nearby, as a random alloy wouldn't. So the slope is divided by that which the same mixture of up to 14 of the nearest would have in the rigid bands. The Fermi level and the edges keep the array's repulsion between those states, except among nearly level ones, whose mean is taken. The optical mass is ne²/ε₀ωp², with ωp unscreened, so a measured plasma edge lies lower by about √ε∞. It has no enhancement by phonons. None of these functionals has the carriers' dynamical screening, which narrows a real doped crystal's gap, and only the hybrid has part of their exchange. The array folds host states near the conduction edge onto each other, and the dopant's self-consistent potential mixes them. The scattering potential is the root-mean-square matrix element between those that first become nearly level, about 0.10 eV from the edge and 1.39 Å⁻¹ apart, times the cell's volume. Where a second band is nearly level at the same wavevector, the mean includes the element with it too, which may be zero by symmetry. In the Born approximation the rate of scattering between them goes as its square. It isn't a mobility, and says nothing of scattering between other states. It's left out where the dopant mixes them strongly with further levels.", "known_error": "The masses missed our check against measured plasma energies: for 10 pairs of host and dopant, HSE06's median error was 32%, and the meta-GGAs' 19 to 34%. In HSE06, Mo in In₂O₃ got no mass, and counts as a miss. P in Ge was within 1%, Sn in In₂O₃ about 10% too light, C in GaAs 45% too heavy, and Nb in SrTiO₃ 65% too light. Two labs' masses for Al in ZnO themselves differ by a factor of 1.8. The rise of the absorption edge, or of the Fermi level over the valence edge, missed our check: for 10 donors in oxides and GaN, HSE06's was always above the measured one, by a median of 0.24 eV, or 82%, and the meta-GGAs' by 0.23 to 0.29 eV. It had the right order in 39 of the 41 pairs of one lab's samples that differ by over 0.05 eV. The gap's narrowing by carriers missed our check: for Si in β-Ga₂O₃ and Zn in GaAs, HSE06 gave only about 12% of that inferred from measurements, and the meta-GGAs about 5%. In our tests on F in ZnO and Al in Si, a cutoff of 620 eV with finer grids moved the meta-GGAs' change of gap, Fermi level and mass by at most 1%. For Al in 54 atoms of Si, a finer k-mesh moved HSE06's by 3%, 1% and under 1%. The array's shape matters. For 147 dopants in two shapes of cell, scaled to one concentration, r²SCAN's change of gap differed by a median of 0.012 eV (28% of it), and for one in ten by over 0.04 eV, or more than its own size. Between two shapes of cell, for 120 donors and acceptors in r²SCAN, the dopant's effect on the Fermi level differed by a median of 0.006 eV (2% of its depth), and for one in ten by over 0.04 eV (9%). Its effect on the mass differed by under 4% of the mass for nine in ten.", "HSE06, a screened hybrid": {"k_mesh": "3×3×3, through Γ", "spin": "It was run without spin.", "outcome": "Each dopant gives 1 free electron to the host's conduction band, or 2.7×10²¹ cm⁻³.", "undoped_gap_eV": 1.964, "gap_change_eV": -0.249, "conduction_edge": {"shift_eV": -0.296, "weight_kept_percent": 92, "on_the_dopant_percent": 8.9}, "valence_edge": {"shift_eV": -0.047, "weight_kept_percent": 97, "on_the_dopant_percent": 4.2}, "free_electrons": {"with_the_dopant": {"fermi_level_above_the_conduction_edge_eV": 0.499, "fermi_level_above_the_valence_edge_eV": 2.214, "optical_mass_in_electron_masses": 0.419, "unscreened_plasma_energy_eV": 2.97}, "undoped_in_a_uniform_background": {"gap_change_eV": -0.07, "fermi_level_above_the_conduction_edge_eV": 0.486, "optical_mass_in_electron_masses": 0.424, "unscreened_plasma_energy_eV": 2.95}, "undoped_with_rigid_bands": {"fermi_level_above_the_conduction_edge_eV": 0.476, "optical_mass_in_electron_masses": 0.432, "unscreened_plasma_energy_eV": 2.92, "states_at_the_fermi_level_per_eV_cm3": 9.5e+21}}, "band_at_the_fermi_surface": {"slope_over_the_undoped_band's": 1.03, "at_each_pair_of_k_points": [1.05, 1.03, 1.03, 1.03], "with_only_the_seven_nearest_put_down_to_the_array": 1.03, "with_the_array's_own_slowing": 0.98, "weight_kept_percent": 88, "on_the_dopant_percent": 8.5, "mostly_in_its_shell": "s", "on_the_replaced_atom_when_undoped_percent": 2.4}, "scattering_potential_for_electrons_eV_ang3": 87.0, "notes": ["The dopant's effect on the Fermi level's depth is uncertain. Against the uniform background it's +0.01 eV by the sampled k-points, but -0.07 eV by the two cells' own k-meshes, of a depth of 0.50 eV."]}, "r²SCAN, a meta-GGA": {"k_mesh": "6×6×6, shifted off Γ", "spin": "It was run without spin.", "outcome": "Each dopant gives 1 free electron to the host's conduction band, or 2.7×10²¹ cm⁻³.", "undoped_gap_eV": 1.412, "gap_change_eV": -0.18, "conduction_edge": {"shift_eV": -0.23, "weight_kept_percent": 93, "on_the_dopant_percent": 8.4}, "valence_edge": {"shift_eV": -0.05, "weight_kept_percent": 97, "on_the_dopant_percent": 4.2}, "free_electrons": {"with_the_dopant": {"fermi_level_above_the_conduction_edge_eV": 0.481, "fermi_level_above_the_valence_edge_eV": 1.712, "optical_mass_in_electron_masses": 0.437, "unscreened_plasma_energy_eV": 2.91}, "undoped_in_a_uniform_background": {"gap_change_eV": -0.02, "fermi_level_above_the_conduction_edge_eV": 0.469, "optical_mass_in_electron_masses": 0.441, "unscreened_plasma_energy_eV": 2.89}, "undoped_with_rigid_bands": {"fermi_level_above_the_conduction_edge_eV": 0.468, "optical_mass_in_electron_masses": 0.442, "unscreened_plasma_energy_eV": 2.89, "states_at_the_fermi_level_per_eV_cm3": 9.4e+21}, "rigid_bands'_change_with_spin_orbit_coupling": {"fermi_level's_depth_eV": 0.0, "optical_mass_percent": 0}}, "band_at_the_fermi_surface": {"slope_over_the_undoped_band's": 1.01, "at_each_pair_of_k_points": [1.01, 1.01, 1.01, 1.01], "with_only_the_seven_nearest_put_down_to_the_array": 1.01, "with_the_array's_own_slowing": 0.97, "weight_kept_percent": 89, "on_the_dopant_percent": 8.1, "mostly_in_its_shell": "s", "on_the_replaced_atom_when_undoped_percent": 2.3}, "scattering_potential_for_electrons_eV_ang3": 80.0, "notes": ["The dopant's effect on the Fermi level's depth is uncertain. Against the uniform background it's +0.01 eV by the sampled k-points, but +0.04 eV by the two cells' own k-meshes, of a depth of 0.48 eV."]}, "TASK, a meta-GGA made for band gaps": {"k_mesh": "6×6×6, shifted off Γ", "spin": "It was run without spin.", "outcome": "Each dopant gives 1 free electron to the host's conduction band, or 2.7×10²¹ cm⁻³.", "undoped_gap_eV": 1.481, "gap_change_eV": -0.208, "conduction_edge": {"shift_eV": -0.248, "weight_kept_percent": 91, "on_the_dopant_percent": 8.6, "split_between": [{"shift_eV": -0.248, "weight_percent": 91}, {"shift_eV": 0.567, "weight_percent": 7}]}, "valence_edge": {"shift_eV": -0.041, "weight_kept_percent": 97, "on_the_dopant_percent": 4.1}, "free_electrons": {"with_the_dopant": {"fermi_level_above_the_conduction_edge_eV": 0.516, "fermi_level_above_the_valence_edge_eV": 1.79, "optical_mass_in_electron_masses": 0.41, "unscreened_plasma_energy_eV": 3.0}, "undoped_in_a_uniform_background": {"gap_change_eV": -0.038, "fermi_level_above_the_conduction_edge_eV": 0.5, "optical_mass_in_electron_masses": 0.415, "unscreened_plasma_energy_eV": 2.98}, "undoped_with_rigid_bands": {"fermi_level_above_the_conduction_edge_eV": 0.496, "optical_mass_in_electron_masses": 0.417, "unscreened_plasma_energy_eV": 2.98, "states_at_the_fermi_level_per_eV_cm3": 8.7e+21}}, "band_at_the_fermi_surface": {"slope_over_the_undoped_band's": 1.02, "at_each_pair_of_k_points": [1.03, 1.01, 1.01, 1.02], "with_only_the_seven_nearest_put_down_to_the_array": 1.01, "with_the_array's_own_slowing": 0.97, "weight_kept_percent": 88, "on_the_dopant_percent": 8.2, "mostly_in_its_shell": "s", "on_the_replaced_atom_when_undoped_percent": 2.3}, "scattering_potential_for_electrons_eV_ang3": 89.0, "notes": ["The dopant's effect on the Fermi level's depth is uncertain. Against the uniform background it's +0.02 eV by the sampled k-points, but +0.06 eV by the two cells' own k-meshes, of a depth of 0.52 eV."]}, "LAK, a meta-GGA made for gaps and bonding": {"k_mesh": "6×6×6, shifted off Γ", "spin": "It was run without spin.", "outcome": "Each dopant gives 1 free electron to the host's conduction band, or 2.7×10²¹ cm⁻³.", "undoped_gap_eV": 1.768, "gap_change_eV": -0.201, "conduction_edge": {"shift_eV": -0.243, "weight_kept_percent": 91, "on_the_dopant_percent": 8.5}, "valence_edge": {"shift_eV": -0.042, "weight_kept_percent": 97, "on_the_dopant_percent": 4.2}, "free_electrons": {"with_the_dopant": {"fermi_level_above_the_conduction_edge_eV": 0.478, "fermi_level_above_the_valence_edge_eV": 2.046, "optical_mass_in_electron_masses": 0.444, "unscreened_plasma_energy_eV": 2.88}, "undoped_in_a_uniform_background": {"gap_change_eV": -0.023, "fermi_level_above_the_conduction_edge_eV": 0.462, "optical_mass_in_electron_masses": 0.45, "unscreened_plasma_energy_eV": 2.86}, "undoped_with_rigid_bands": {"fermi_level_above_the_conduction_edge_eV": 0.46, "optical_mass_in_electron_masses": 0.451, "unscreened_plasma_energy_eV": 2.86, "states_at_the_fermi_level_per_eV_cm3": 9.4e+21}}, "band_at_the_fermi_surface": {"slope_over_the_undoped_band's": 1.02, "at_each_pair_of_k_points": [1.03, 1.01, 1.01, 1.02], "with_only_the_seven_nearest_put_down_to_the_array": 1.01, "with_the_array's_own_slowing": 0.97, "weight_kept_percent": 88, "on_the_dopant_percent": 8.1, "mostly_in_its_shell": "s", "on_the_replaced_atom_when_undoped_percent": 2.3}, "scattering_potential_for_electrons_eV_ang3": 83.0, "notes": ["The dopant's effect on the Fermi level's depth is uncertain. Against the uniform background it's +0.02 eV by the sampled k-points, but +0.06 eV by the two cells' own k-meshes, of a depth of 0.48 eV."]}, "agreement": "The methods agree on the number of free carriers. At the undoped lattice the gap narrows in HSE06, r²SCAN, TASK and LAK. Against the rigid bands', the optical mass changes by no more than 8% in HSE06, r²SCAN, TASK and LAK."}, "run_times": ["PBEsol relaxation of a doped cell in VASP, 6 runs (64 atoms): 95 to 268 s each on 8 vCPUs (AMD EPYC, Intel Xeon).", "r²SCAN relaxation of a doped cell in VASP (64 atoms): 230 s on 16 vCPUs (AMD EPYC).", "r²SCAN relaxation of a doped cell in VASP (64 atoms): 834 s on 32 vCPUs (AMD EPYC).", "r²SCAN relaxation of a doped cell in VASP (32 atoms): 235 s on 8 vCPUs (AMD EPYC).", "r²SCAN bands of the doped cell in VASP (32 atoms): 381 s on 8 vCPUs (AMD EPYC).", "r²SCAN stress of the doped cell in VASP (32 atoms): 276 s on 8 vCPUs (AMD EPYC).", "r²SCAN stress of the undoped cell in VASP (32 atoms): 164 s on 8 vCPUs (AMD EPYC).", "r²SCAN bands of the undoped cell in VASP (32 atoms): 249 s on 8 vCPUs (AMD EPYC).", "r²SCAN bands of the undoped cell with carriers in a uniform background in VASP (32 atoms): 214 s on 8 vCPUs (Intel Xeon).", "TASK bands of the doped cell in VASP (32 atoms): 205 s on 8 vCPUs (AMD EPYC).", "TASK bands of the undoped cell in VASP (32 atoms): 206 s on 8 vCPUs (Intel Xeon).", "TASK bands of the undoped cell with carriers in a uniform background in VASP (32 atoms): 268 s on 8 vCPUs (AMD EPYC).", "LAK bands of the doped cell in VASP (32 atoms): 324 s on 8 vCPUs (AMD EPYC).", "LAK bands of the undoped cell in VASP (32 atoms): 309 s on 8 vCPUs (AMD EPYC).", "LAK bands of the undoped cell with carriers in a uniform background in VASP (32 atoms): 303 s on 8 vCPUs (AMD EPYC).", "HSE06 bands of the doped cell in VASP (32 atoms): 957 s on 32 vCPUs (AMD EPYC).", "HSE06 bands of the undoped cell in VASP (32 atoms): 423 s on 32 vCPUs (Intel Xeon).", "HSE06 bands of the undoped cell with carriers in a uniform background in VASP (32 atoms): 718 s on 32 vCPUs (AMD EPYC)."]}